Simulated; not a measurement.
{"formula": "SbAtBr2", "space_group": "C2/m", "property": "refractive index and optical absorption", "method": {"name": "r²SCAN+rVV10 by independent particles, moved to HSE06's gap, without excitons, local fields, phonons or spin–orbit coupling", "program": "dft", "known_error": "In our tests on 54 crystals with direct gaps over 1.2 eV, it missed the refractive index measured below the gap by 3% on average, while Abbe numbers were about a quarter too high, and absorption near the edge was often only half the measured."}, "notes": ["Local fields would lower the index and the absorption most for light polarised perpendicular to its layers. In our tests on four layered semiconductors, that index less the one within the layers was 0.2 to 0.6 too high, so a large birefringence may be half the real one, and a small one many times too small or of the wrong sign. If p, d or f levels of Sb and At form a band edge, spin–orbit coupling mixes them, which can shrink the spread between polarisations.", "The onsets share the error of HSE06's gap. We have no test against measurement on compounds of Po or At, and in our tests on 56 of Tl, Pb or Bi, HSE06 without spin–orbit coupling missed the measured gap by 0.5 eV on average, and was usually too wide.", "Coordinates of k are in the reciprocal axes of the conventional cell.", "The remaining notes are on the crystal's structure and ground state.", "Nearly all the compounds of At from which the hull is built are copies of like elements' compounds, so a missing competing phase is likelier than usual.", "Spin–orbit coupling, left out unless a result names it, is strong in At. In our r²SCAN tests it raised four astatides' formation energies by 0.2 eV per At atom, lowered KAtF₄'s by as much, and narrowed the astatides' gaps by up to 0.9 eV.", "The gap of a halide in r²SCAN+rVV10 is typically 25 to 35% too narrow, by our tests.", "With spin–orbit coupling a gap in r²SCAN+rVV10 is usually too narrow, so it needn't be nearer the real one than the gap without."], "caution": "Some of these results are doubtful; see the notes after them.", "structure": {"cell": {"a": 6.977, "b": 12.913, "c": 6.861, "beta": 104.36}, "sites": [["Sb", "4g", 0, 0.1658, 0], ["At", "4i", 0.239, 0, 0.2817], ["Br", "8j", 0.2677, 0.1775, 0.7544]], "relaxed_in": "r²SCAN+rVV10", "starting_structure": "a guess, made by putting other elements into another crystal's structure, with its cell estimated from like compounds, by learned potentials and a fit to DFT's volumes"}, "values": {"refractive_index_at_long_wavelengths": 2.67, "electronic_permittivity": 7.11, "refractive_index_at_589_nm": 3.11, "refractive_index_at_589_nm_by_polarisation": {"at 35° from a": 2.68, "along b": 3.29, "at 50° from c": 3.31}, "birefringence_at_long_wavelengths": 0.332, "birefringence_at_589_nm": 0.633, "abbe_number": null, "onset_of_direct_absorption_at_1_per_μm_eV": 2.27, "onset_above_band_gap_eV": 0.07, "onset_of_direct_absorption_at_10_per_μm_eV": 2.68, "direct_absorption_at_589_nm_per_μm": 0, "efficiency_of_an_ideal_solar_cell_0.5_μm_thick_by_direct_absorption_percent": 16.4}, "ground_state": {"method": "r²SCAN+rVV10", "program": "dft", "energy_above_hull_meV_per_atom": 24, "magnetic_order": "none"}, "notes_on_the_results": {"notes": ["Every transition is moved up by 0.34 eV, which makes the least direct gap 2.20 eV, as in HSE06. That is also its band gap.", "The transition across r²SCAN+rVV10's least direct gap, at the zone-boundary point k = (0, 0, 0.5), is allowed: its Kane energy 2|p|²/m is 1.51 eV, as a mean over polarisations.", "Some polarisation reaches 1 per μm at 2.21 eV, and at 2.66 eV all of them do, a spread of 0.45 eV. The first polarisation lies at 36° from c and the last at 27° from a, 84° apart.", "Up to 9 eV, the mean ε₂, smoothed by 0.1 eV, has a peak of 12 at 4.5 eV.", "The mean index rises by 0.6018 from 656 to 486 nm, for an Abbe number of 3.5, which doesn't count, since the crystal absorbs at or near those wavelengths.", "Sunlight (AM1.5G) offers 10.7 mA/cm² above the band gap of 2.20 eV, of which a film 500 nm thick on a mirror, with no reflection at its front, absorbs 9.4. With only the radiative loss of a perfect absorber with that gap, a film's efficiency would be 16.4%.", "Spin–orbit coupling, which is left out, narrows the least direct gap by 0.39 eV, and may move the onsets by as much. The absorption at 589 nm could then be much stronger. A solar cell's efficiency could be far from this one."]}, "run_times": {"this_property": ["HSE06 single point with band energies (8 atoms, 36 k-points, bands at 3 k-points): 25 s on 16 vCPUs (AMD EPYC).", "r²SCAN+rVV10 single point with independent-particle optics, 2 runs (8 atoms, 60 k-points): 30 s (1 k-point for the optics, 18 empty bands) and 27 min (51 empty bands, k·p interpolation between the k-points) on 4 vCPUs (Intel Xeon).", "Together these used 2.0 vCPU-hours."]}}